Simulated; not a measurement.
{"formula": "Gd2O3", "space_group": "P-3m1", "property": "orbital make-up of the electronic states", "method": {"name": "r²SCAN, with Löwdin's projections of the states", "program": "our DFT code", "known_error": "In our tests on 61 crystals, our DFT code and VASP agreed within 0.05 eV on a centre and 1 point on a share nine times in ten, but another choice of orbitals often changes a share by 10 to 60% of itself, and typically moves a centre by 0.1 eV, or by 0.3 for an early metal's d and 0.7 for a metal's p."}, "notes": ["Our DFT code projects the states on free atoms' orbitals, made orthogonal by Löwdin's method, and our own script averages over energy, so counts and shares are approximate.", "A shell's centre is the mean energy of the middle 80% of its filled states, over all its element's atoms, and its marks are the means around their 10% and 90% points. Its count includes its share of the bonds, so a formally empty shell has one too.", "What a shell has below the lowest energy that is counted, as in the 2s bands of N, O and F, is left out, so its count can be short.", "r²SCAN puts Gd's filled 4f states about 3 eV too high, and its empty ones too low.", "Energies are from the valence-band top, and states are counted down to −12 eV. A shell may have gaps between its marks, so its centre is a mean and needn't be a level. Weight in a distant band can pull a mark far out, and the centre too.", "The shares of the highest filled and the lowest empty state are means over any states that are degenerate with them. Those within 0.3 eV can differ, since a flatter band nearby can outweigh that state.", "The rest of the states lies in shells that aren't named, such as most elements' outer s, or in no orbital, as between the atoms. Most metals' empty p shells aren't projected on, so their neighbours' counts and shares take in part of that weight.", "The d shell of Gd is wide enough to take in part of the neighbours' states, so its weight in the filled states can be too high.", "These states are calculated without spin–orbit coupling, which would split Gd 4f.", "The remaining notes are on the crystal's structure and ground state.", "A real form can lie above another if it is made at high pressure or temperature. DFT can also misrank two forms, as r²SCAN puts rutile above anatase, and hcp Co above bcc.", "The gap in r²SCAN is typically 20 to 30% too narrow, by our tests.", "r²SCAN can choose the wrong magnetic order, or give one to a crystal that really has none."], "caution": "The crystal's structure or ground state is in some doubt; see the notes after the results.", "values": {"filled_shells": {"Gd 5d": {"electrons_per_atom": 1.2, "centre_eV": -2.31, "lower_mark_eV": -3.3, "upper_mark_eV": -0.9}, "Gd 4f": {"electrons_per_atom": 7.1, "centre_eV": -2.16, "lower_mark_eV": -2.6, "upper_mark_eV": -1.4}, "O 2p": {"electrons_per_atom": 4.9, "centre_eV": -1.69, "lower_mark_eV": -3.1, "upper_mark_eV": -0.4}}, "shares_within_0.3_eV_of_the_valence_band_top_percent": {"O 2p": 84, "Gd 4f": 11, "Gd 5d": 3, "the rest": 2}, "shares_within_0.3_eV_of_the_conduction_band_bottom_percent": {"Gd 4f": 55, "Gd 5d": 36, "O 2p": 6, "the rest": 3}, "shares_of_the_highest_filled_state_percent": {"O 2p": 89, "Gd 4f": 8, "Gd 5d": 1, "the rest": 2}, "shares_of_the_lowest_empty_state_percent": {"Gd 5d": 62, "Gd 4f": 29, "O 2p": 7, "the rest": 2}}, "structure": {"cell": {"a": 3.726, "c": 5.903}, "sites": [["Gd", "2d", "1/3", "2/3", 0.2481], ["O", "1a", 0, 0, 0], ["O", "2d", "1/3", "2/3", 0.6458]], "relaxed_in": "r²SCAN", "starting_structure": "a calculated one from the Materials Project"}, "ground_state": {"method": "r²SCAN", "program": "our DFT code", "energy_above_hull_meV_per_atom": 30, "magnetic_order": "antiferromagnetic"}, "notes_on_the_results": {"notes": ["The remaining notes are on the crystal's structure and ground state.", "The crystal lies 30 meV per atom above another structure of this formula, a measured one (COD 4004084) in space group Ia-3."]}, "run_times": {"this_property": ["Our DFT code, r²SCAN single point with density of states (10 atoms, 245 k-points, 2,560-point k-mesh for the density of states, spin-polarised): 29 s on 16 vCPUs (AMD EPYC)."]}}